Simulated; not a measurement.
{"material": "amorphous Ta₇₀Si₁₂Zr₁₂Ti₆ oxide", "family": "optical oxide films and glasses", "design": {"base": "Ta", "second": "Si", "second_percent": 12, "third": "Ti", "third_percent": 6, "fourth": "Zr", "fourth_percent": 12}, "nominal_atomic_percent": {"O": 70.15, "Si": 3.58, "Ta": 20.9, "Ti": 1.79, "Zr": 3.58}, "method": "One cell of this glass, which learned potentials quenched from the melt and DFT then relaxed. One cell's values scatter about the glass's. Springs kept the hot anions from pairing. So fast a quench leaves more disorder than a real glass has, and the composition may really crystallise or unmix. VASP then calculated the cells in r²SCAN+rVV10 at one k-point, without spin. A cell counts as relaxed if no force is over 0.15 eV/Å. A learned potential proposes how the ions follow a strain or a field, and directions in which it slides are pinned. That can leave one cell's modulus a fifth too high. The moduli are Voigt's averages, an upper bound. Neighbours are counted within 1.32 times the cation's usual distance to its three nearest anions, and their means are over the cations. The mean bond length averages each kind of bond's median. The formation energy is from the elements' crystals and molecules, whose runs had their own cutoff and k-meshes, with no correction. The electrons' responses are plain r²SCAN's. The spectrum is of independent electrons on a finer mesh, with the empty bands raised by HSE06's shift. Tauc's line is fitted where α is 30,000 to 200,000 per cm, and no gap is given where it ends well below the cells' lowest transitions. The index is at 633 nm, from ε∞ in a finite field, with that spectrum's dispersion.", "check_against_measurements": {"summary": "Against measurements on dense films and bulk glasses of oxides and oxynitrides, this method's mean error, and its root-mean-square error in a change, were: density 1% low and 5% (45 cases); Young's modulus 18% low and 21% (29 cases); index 1% high and 3% (34 cases); dielectric constant κ 3% low and 37% (76 cases); Tauc gap 13% low and 23% (31 cases, and 1 with no value). Over amorphous materials of all sorts, they were 1% high and 2% for 50 bond lengths, and 1% high and 13% for 53 coordination numbers. No formation energy or thermal conductivity was compared.", "properties": {"density": {"bar": "met", "least_change_taken_as_resolved": "12%"}, "Young's modulus": {"bar": "missed, with an error in a change of 21% (23% among films), against a bar of 11% and 64% for predicting no change", "least_change_taken_as_resolved": "26%"}, "refractive index": {"bar": "missed, with an error in a change of 4.1% among films, against a bar of 3.5% and 19% for predicting no change", "least_change_taken_as_resolved": "7%"}, "dielectric constant κ": {"bar": "missed, with an error in a change of 37% (45% among films), against a bar of 15% and 90% for predicting no change", "least_change_taken_as_resolved": "57%"}, "Tauc gap": {"bar": "missed, with an error in a change of 23%, against a bar of 9% and 39% for predicting no change", "least_change_taken_as_resolved": "26%"}, "mean bond length": {"bar": "missed, with an error in a change of 2.7% among films, against a bar of 2% and 22% for predicting no change", "least_change_taken_as_resolved": "4%"}, "mean coordination number": {"bar": "missed, with an error in a change of 13% (15% among films), against a bar of 10% and 69% for predicting no change", "least_change_taken_as_resolved": "17%"}}}, "atoms_in_the_cell": {"O": 68, "Si": 4, "Ta": 20, "Ti": 1, "Zr": 4}, "density_g_per_cm3": 6.498, "youngs_modulus_gpa": 89.964, "mean_coordination": 5.552, "mean_bond_length_angstrom": 1.94, "formation_energy_ev_per_atom": -3.089, "static_dielectric_constant": 16.154, "refractive_index": 2.038, "tauc_gap_ev": 4.748, "bulk_modulus_gpa": 55.406, "shear_modulus_gpa": 36.589, "electronic_dielectric_constant": 3.999, "hse06_gap_between_levels_at_gamma_ev": 4.635, "failures": [], "structure_from_the_learned_potential": {"cubic_cell_side_angstrom": 11.031, "positions_angstrom": {"O": [[4.314, 0.205, 10.58], [2.346, 4.635, 10.244], [1.783, 8.479, 4.361], [2.66, 8.966, 8.054], [5.082, 6.302, 0.621], [0.255, 1.843, 2.074], [7.043, 3.344, 8.31], [1.573, 4.433, 1.687], [3.12, 9.561, 1.831], [10.706, 4.824, 10.36], [2.863, 6.448, 6.228], [4.811, 10.513, 7.937], [0.463, 10.332, 1.972], [3.438, 6.247, 8.713], [7.149, 9.496, 10.835], [8.177, 3.622, 5.649], [0.669, 1.773, 6.515], [9.602, 7.895, 0.132], [2.897, 1.192, 3.432], [8.305, 7.506, 5.941], [6.886, 4.465, 10.972], [0.26, 10.538, 4.414], [10.19, 5.17, 5.48], [3.86, 3.131, 2.133], [9.275, 0.413, 1.292], [6.029, 10.705, 5.315], [8.387, 5.844, 3.431], [5.668, 8.787, 1.88], [8.612, 2.616, 10.368], [3.955, 4.902, 4.105], [5.545, 7.252, 6.767], [1.119, 3.307, 4.246], [4.757, 4.553, 7.104], [0.523, 7.537, 6.686], [7.128, 9.378, 7.353], [3.266, 1.419, 6.078], [6.433, 7.356, 9.467], [4.073, 8.628, 10.557], [0.827, 7.083, 9.33], [8.725, 8.926, 2.129], [2.351, 0.775, 8.426], [6.32, 5.228, 5.198], [2.356, 1.414, 0.86], [9.855, 9.543, 6.161], [7.429, 6.696, 1.189], [10.217, 10.078, 10.114], [2.031, 7.328, 0.701], [10.657, 6.132, 1.568], [6.84, 0.934, 9.224], [10.155, 7.675, 3.82], [2.382, 3.295, 7.78], [9.793, 1.981, 4.172], [7.046, 8.708, 4.256], [4.582, 7.618, 4.183], [4.801, 3.258, 9.649], [6.039, 1.924, 0.725], [7.602, 5.554, 7.295], [10.028, 3.436, 7.722], [0.251, 1.896, 9.949], [8.156, 0.452, 6.566], [9.026, 7.778, 8.526], [3.78, 10.156, 4.624], [5.33, 2.668, 4.195], [6.051, 4.596, 2.438], [8.612, 10.695, 3.984], [5.278, 0.195, 2.951], [1.891, 9.862, 10.571], [5.767, 1.84, 6.553]], "Si": [[4.831, 3.885, 3.221], [2.112, 1.801, 7.149], [6.375, 5.423, 1.103], [2.703, 8.773, 0.487]], "Ta": [[10.13, 3.249, 9.523], [2.099, 7.261, 7.808], [9.194, 7.042, 2.187], [4.637, 0.967, 4.847], [1.144, 5.616, 0.325], [8.846, 9.775, 0.473], [3.584, 4.332, 8.777], [7.187, 7.358, 7.721], [6.486, 3.703, 6.62], [1.81, 2.788, 2.653], [3.427, 10.468, 9.147], [5.813, 8.016, 0.135], [6.684, 2.721, 10.2], [8.41, 5.655, 5.323], [4.559, 6.214, 5.435], [10.076, 0.46, 3.169], [5.396, 9.286, 3.692], [6.558, 0.291, 7.54], [0.092, 8.509, 5.136], [8.1, 9.74, 5.583]], "Ti": [[10.343, 8.21, 9.535]], "Zr": [[0.67, 0.497, 0.336], [4.34, 1.108, 1.379], [10.452, 3.132, 5.657], [2.071, 10.221, 3.439]]}}, "structure_relaxed_by_dft": {"cubic_cell_side_angstrom": 11.017, "positions_angstrom": {"O": [[4.286, 0.208, 10.569], [2.323, 4.625, 10.216], [1.792, 8.506, 4.448], [2.622, 8.945, 8.043], [5.066, 6.272, 0.595], [0.245, 1.85, 2.063], [7.038, 3.33, 8.3], [1.569, 4.434, 1.684], [3.112, 9.572, 1.841], [10.678, 4.828, 10.344], [2.834, 6.419, 6.223], [4.816, 10.48, 7.914], [0.458, 10.319, 1.974], [3.451, 6.241, 8.71], [7.109, 9.496, 10.804], [8.174, 3.618, 5.627], [0.644, 1.731, 6.504], [9.615, 7.917, 0.135], [2.921, 1.182, 3.424], [8.344, 7.507, 5.941], [6.915, 4.46, 10.948], [0.26, 10.556, 4.407], [10.187, 5.161, 5.439], [3.859, 3.127, 2.126], [9.281, 0.419, 1.256], [6.044, 10.692, 5.333], [8.359, 5.882, 3.417], [5.638, 8.769, 1.876], [8.611, 2.584, 10.356], [3.95, 4.897, 4.089], [5.544, 7.247, 6.743], [1.131, 3.276, 4.25], [4.748, 4.546, 7.077], [0.477, 7.486, 6.734], [7.14, 9.358, 7.361], [3.257, 1.411, 6.074], [6.421, 7.339, 9.444], [4.054, 8.621, 10.537], [0.846, 7.051, 9.378], [8.686, 8.943, 2.11], [2.332, 0.743, 8.408], [6.317, 5.226, 5.179], [2.348, 1.434, 0.877], [9.885, 9.571, 6.18], [7.407, 6.711, 1.161], [10.194, 10.068, 10.051], [2.029, 7.328, 0.732], [10.63, 6.126, 1.556], [6.826, 0.914, 9.239], [10.161, 7.708, 3.789], [2.366, 3.278, 7.763], [9.757, 1.984, 4.144], [7.04, 8.684, 4.272], [4.56, 7.607, 4.182], [4.804, 3.265, 9.641], [6.023, 1.933, 0.741], [7.595, 5.54, 7.274], [10.021, 3.448, 7.697], [0.278, 1.911, 9.922], [8.166, 0.454, 6.573], [9.03, 7.745, 8.527], [3.796, 10.145, 4.635], [5.338, 2.681, 4.208], [6.059, 4.592, 2.427], [8.611, 10.663, 3.986], [5.296, 0.193, 2.966], [1.871, 9.853, 10.564], [5.76, 1.83, 6.556]], "Si": [[4.838, 3.881, 3.209], [2.092, 1.779, 7.141], [6.371, 5.415, 1.085], [2.695, 8.775, 0.495]], "Ta": [[10.118, 3.252, 9.501], [2.083, 7.225, 7.819], [9.176, 7.066, 2.174], [4.652, 0.971, 4.862], [1.131, 5.63, 0.323], [8.819, 9.776, 0.435], [3.568, 4.318, 8.771], [7.179, 7.353, 7.714], [6.48, 3.707, 6.603], [1.813, 2.785, 2.635], [3.429, 10.429, 9.124], [5.804, 7.997, 0.136], [6.684, 2.709, 10.19], [8.398, 5.653, 5.308], [4.538, 6.198, 5.435], [10.062, 0.457, 3.147], [5.391, 9.271, 3.7], [6.562, 0.289, 7.538], [0.083, 8.478, 5.173], [8.114, 9.722, 5.585]], "Ti": [[10.355, 8.209, 9.512]], "Zr": [[0.665, 0.51, 0.324], [4.332, 1.089, 1.385], [10.436, 3.116, 5.637], [2.066, 10.224, 3.467]]}}, "run_times": ["melt and quench on the learned potential PET-MAD-S 1.6 (with VASP's single points, to correct its pressure), 6 runs (97 to 104 atoms): 3,702 to 4,556 s each on 4 vCPUs (Intel Xeon).", "r²SCAN+rVV10 relaxation in VASP, 6 runs (97 to 104 atoms): 360 to 1,018 s each on 16 vCPUs (AMD EPYC, Intel Xeon).", "r²SCAN response to a field in VASP, 4 runs (97 to 104 atoms): 1,756 to 3,947 s each on 16 vCPUs (AMD EPYC, Intel Xeon).", "r²SCAN+rVV10 force constants in VASP, 4 runs (97 to 104 atoms): 629 to 714 s each on 16 vCPUs (AMD EPYC, Intel Xeon).", "r²SCAN+rVV10 elastic constants in VASP, 6 runs (97 to 104 atoms): 946 to 1,666 s each on 16 vCPUs (AMD EPYC, Intel Xeon).", "HSE06 levels in VASP, 4 runs (97 to 104 atoms): 217 to 333 s each on 16 vCPUs (AMD EPYC, Intel Xeon).", "r²SCAN optical spectrum in VASP, 4 runs (97 to 104 atoms): 917 to 960 s each on 16 vCPUs (AMD EPYC, Intel Xeon).", "r²SCAN response to a field in VASP (again, by damped steps, as the Born charges had missed their sum rule), 2 runs (101 to 104 atoms): 3,770 to 6,180 s each on 16 vCPUs (AMD EPYC)."]}